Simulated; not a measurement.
{"material": "amorphous SiO₂/largely crystalline HfO₂ with an oxide layer of 50% Eu and 50% Nb", "family": "dipole layers between amorphous silica and largely crystalline hafnia", "design": {"dopant": "Eu", "codopant": "Nb", "share": 50}, "added_cations_1e14_per_cm2": {"Eu": 3.63, "Nb": 3.63}, "method": "Learned potentials made this structure. NEP89 quenched the two films, and PET-MAD relaxed them, and then, with every mass set to 25 u, melted the middle of the stack at 5000 K, held it at 3200 K for 4.5 ps, cooled it to 1400 K in 9 ps and then to 100 K, and relaxed it. r²SCAN in VASP at 420 eV (PAW, Γ point, dipole correction) then relaxed it for up to 12 steps, towards 0.12 eV/Å. Atoms tagged 0 stayed where the potentials put them, and those tagged 2 moved as one body. A threshold shift is the vacuum step of a blank, which is the same stack with a layer of HfO₂, less this stack's. The learned potential is poor for open 4f shells, so it melted Y in place of Eu, and only the DFT relaxation tells the two apart. There Eu is trivalent, with its 4f electrons held in the core, so their levels are left out of the gap. Our DFT code has no PAW file of Eu, Gd or Yb with 4f in the core, so VASP calculated these cells. The undoped ones are our DFT code's.", "check_against_measurements": "This method missed its check: for six elements, differences between mean shifts were 0.32 V off, where 0.25 was allowed and predicting no change gives 0.44. That supports a large change's direction, and not its size. The other quantities are unchecked. No measured shift was compared for Eu. No measured shift was compared for Nb.", "limits": "There is no silicon channel, gate metal or fixed charge, and the layer was put at the interface by hand. The potentials have no explicit long-range electrostatics. PET-MAD's energies favour large dipoles more than r²SCAN's do, so it probably exaggerates differences between layers. The slab's free faces can set its gap. The melt's height is fixed by an assumed volume for each oxide, which the added thickness mostly repeats.", "note": "This is one small glass. Its step scatters from glass to glass by 0.6 to 1.2 V, depending on the layer, so only the mean of many is a prediction. A state's shares are of its weight inside VASP's PAW spheres, and another division would give other shares.", "zero_of_the_shifts": "The blank only adds HfO₂ to HfO₂, which should shift nothing, yet its vacuum step lies 0.26 ± 0.05 V from that of the stack with no layer, for an unknown cause. So the zero of these shifts is unsure by about that much, and those from the blank were mostly more negative than the measured ones. This layer's mean shift is negative from the blank and positive from the stack with no layer, so the calculation doesn't show which way it moves a threshold.", "threshold_shift_of_all_cells_V": {"mean": -0.213, "standard_error": 0.067, "cells": 127, "mean_from_the_stack_with_no_layer": 0.052}, "r2SCAN": {"vacuum_step_hafnia_less_silica_eV": -1.141, "slab_gap_eV": 3.64, "highest_filled_state_shares": {"O": 0.93, "Si": 0.0, "Hf": 0.06, "Nb": 0.01, "Eu": 0.01}, "lowest_empty_state_shares": {"O": 0.18, "Si": 0.01, "Hf": 0.07, "Nb": 0.73, "Eu": 0.02}, "threshold_shift_V": 0.114, "largest_force_left_eV_per_angstrom": 0.72, "dopants": {"Eu": {"effective_coordination_number": 5.67, "oxygen_bond_angstrom": 2.337, "share_of_its_oxygens_on_Si": 0.52, "share_of_its_oxygens_on_Hf": 0.43}, "Nb": {"effective_coordination_number": 4.87, "oxygen_bond_angstrom": 1.957, "share_of_its_oxygens_on_Si": 0.33, "share_of_its_oxygens_on_Hf": 0.71}}, "Si_O_Si_bridges": 40, "oxygens_on_one_Si": 16, "O_O_bonds": 0}, "structure_from_the_learned_potentials": {"cell_angstrom": [10.5, 10.5, 30.0], "elements": "O Si O Si O O O O O O Si O Si O O O O Si O Si O O O Si O O Si O O O O Si Si Si O O Si O Si O O O O O O O Si Si Si O Si O Si Si O Si O O O O Si O Si Si O O O O O O Si O O Hf O O O O O O O Hf O O Hf O O Hf Hf Hf Hf O O O O O Hf O O O O O Hf O Hf Hf Hf O Hf O Hf Hf O O O Hf O Hf Hf O O O O Hf O O O O O O Hf O O Hf O O Hf O O Hf Hf O O O O O O O O O Nb O O O O O Eu Eu Nb O O O O Eu Nb O Eu Nb", "tags": "100011000101101101011011100110011111000111001110001001111000010000000100112112122211122211122211212112212121122112112112212212222112221121122211111111111111111111111111", "positions_angstrom": [[1.154, 3.47, 10.31], [8.499, 0.38, 6.685], [6.005, 5.307, 8.278], [9.253, 5.872, 7.22], [5.322, 2.023, 11.901], [6.862, 3.525, 10.208], [2.183, 1.842, 8.466], [8.112, 10.235, 8.129], [0.698, 2.908, 6.546], [6.362, 8.94, 9.528], [9.8, 2.844, 7.393], [9.726, 5.575, 10.855], [1.014, 2.06, 9.58], [5.594, 0.103, 7.659], [3.37, 3.737, 12.404], [7.93, 2.516, 12.162], [1.512, 9.627, 8.135], [6.557, 8.13, 10.899], [10.091, 1.973, 8.729], [9.082, 6.859, 10.115], [4.359, 4.27, 9.956], [7.318, 10.379, 5.673], [6.749, 0.944, 10.051], [4.127, 4.848, 11.435], [7.421, 8.983, 11.981], [7.854, 5.862, 6.388], [1.434, 7.113, 6.371], [6.52, 6.471, 18.572], [2.803, 8.345, 10.126], [1.994, 0.681, 6.106], [9.397, 4.352, 7.759], [3.049, 7.678, 14.408], [9.057, 8.995, 12.141], [0.526, 0.782, 12.179], [9.506, 8.249, 13.493], [5.075, 7.756, 11.391], [5.011, 2.874, 6.47], [5.503, 6.865, 6.17], [4.252, 7.87, 6.178], [7.465, 6.766, 10.602], [2.958, 8.385, 12.872], [1.086, 0.841, 10.664], [9.069, 6.907, 8.484], [4.816, 9.271, 5.462], [9.626, 8.234, 10.786], [3.051, 6.093, 11.482], [4.493, 2.684, 13.111], [2.5, 8.381, 8.526], [2.096, 2.129, 6.862], [8.59, 2.023, 6.663], [3.459, 7.733, 11.481], [5.71, 4.23, 5.889], [5.738, 3.947, 9.154], [9.948, 4.169, 14.987], [4.116, 5.006, 15.621], [6.791, 2.11, 11.158], [7.328, 6.025, 13.645], [1.685, 7.072, 7.991], [0.053, 6.23, 6.252], [9.991, 10.393, 6.379], [1.025, 9.971, 6.605], [5.527, 5.092, 12.17], [6.66, 10.376, 8.841], [6.28, 5.552, 6.677], [3.852, 8.416, 7.645], [5.303, 1.534, 5.588], [3.381, 3.003, 6.436], [5.571, 2.79, 8.015], [1.128, 8.597, 5.776], [0.574, 2.313, 12.799], [5.718, 0.02, 6.036], [2.946, 6.941, 5.685], [1.822, 2.706, 19.571], [4.607, 3.17, 16.285], [6.373, 9.2, 22.718], [8.915, 3.136, 15.644], [0.417, 3.678, 17.618], [6.37, 3.953, 22.719], [7.723, 4.052, 18.08], [8.123, 3.627, 24.53], [8.123, 8.879, 24.531], [4.621, 5.068, 23.013], [1.438, 0.187, 13.393], [2.461, 0.311, 18.543], [10.09, 7.393, 20.412], [9.872, 9.201, 22.715], [1.129, 1.185, 24.478], [8.121, 10.316, 23.005], [8.063, 2.166, 17.193], [3.09, 6.651, 20.415], [8.144, 5.812, 17.352], [9.875, 1.227, 22.524], [4.623, 1.185, 24.477], [2.869, 3.954, 22.72], [6.901, 9.725, 18.749], [2.999, 6.814, 18.43], [4.623, 10.315, 23.006], [4.496, 10.356, 20.88], [1.12, 3.625, 24.538], [5.466, 3.461, 14.187], [8.31, 0.208, 16.546], [6.372, 6.478, 22.528], [2.871, 7.731, 24.109], [9.9, 1.16, 18.323], [2.871, 2.478, 24.105], [6.072, 3.78, 19.556], [9.872, 2.481, 24.106], [9.622, 2.971, 20.362], [10.329, 7.428, 15.075], [1.118, 8.878, 24.532], [1.122, 5.066, 23.012], [1.294, 1.883, 17.665], [2.844, 2.284, 16.398], [2.874, 1.231, 22.518], [4.838, 2.211, 20.093], [0.276, 4.214, 19.487], [4.618, 3.625, 24.533], [9.836, 1.029, 20.35], [6.302, 0.552, 20.24], [9.875, 3.95, 22.719], [8.115, 1.188, 24.475], [1.126, 0.286, 20.917], [1.128, 6.438, 24.482], [1.121, 10.317, 23.004], [1.517, 7.988, 20.203], [2.876, 6.481, 22.525], [2.87, 9.206, 22.723], [9.872, 6.477, 22.528], [8.124, 6.437, 24.483], [7.396, 5.033, 20.694], [2.979, 1.179, 20.341], [6.37, 1.228, 22.519], [4.623, 8.875, 24.531], [6.373, 7.729, 24.11], [7.204, 2.002, 19.233], [8.161, 0.093, 20.949], [9.872, 7.733, 24.107], [8.28, 7.818, 16.814], [4.705, 5.163, 20.751], [6.37, 2.48, 24.103], [8.124, 5.067, 23.01], [4.622, 6.434, 24.487], [9.704, 6.037, 18.992], [0.753, 0.969, 15.872], [9.711, 5.605, 15.859], [3.253, 8.233, 15.923], [6.214, 2.089, 16.583], [9.695, 4.668, 13.449], [0.321, 8.574, 16.511], [1.613, 6.856, 14.393], [1.662, 1.777, 14.536], [1.243, 5.423, 20.815], [4.866, 4.209, 18.003], [4.541, 6.975, 14.12], [9.843, 9.02, 19.152], [1.001, 3.624, 14.857], [0.959, 4.46, 12.108], [1.883, 8.729, 17.94], [6.495, 6.782, 20.491], [4.831, 7.712, 20.493], [3.591, 1.739, 14.024], [9.606, 0.009, 12.127], [6.574, 5.68, 16.03], [4.664, 6.39, 17.162], [5.706, 5.51, 14.267], [8.052, 7.744, 20.731], [7.959, 4.739, 12.017], [8.481, 9.394, 17.788]]}, "structure_after_r2SCAN": {"cell_angstrom": [10.5, 10.5, 30.0], "elements": "O Si O Si O O O O O O Si O Si O O O O Si O Si O O O Si O O Si O O O O Si Si Si O O Si O Si O O O O O O O Si Si Si O Si O Si Si O Si O O O O Si O Si Si O O O O O O Si O O Hf O O O O O O O Hf O O Hf O O Hf Hf Hf Hf O O O O O Hf O O O O O Hf O Hf Hf Hf O Hf O Hf Hf O O O Hf O Hf Hf O O O O Hf O O O O O O Hf O O Hf O O Hf O O Hf Hf O O O O O O O O O Nb O O O O O Eu Eu Nb O O O O Eu Nb O Eu Nb", "tags": "100011000101101101011011100110011111000111001110001001111000010000000100112112122211122211122211212112212121122112112112212212222112221121122211111111111111111111111111", "positions_angstrom": [[1.135, 3.466, 10.345], [8.499, 0.38, 6.685], [6.005, 5.307, 8.278], [9.253, 5.872, 7.22], [5.24, 1.914, 11.819], [6.828, 3.497, 10.221], [2.183, 1.842, 8.466], [8.112, 10.235, 8.129], [0.698, 2.908, 6.546], [6.303, 8.949, 9.523], [9.8, 2.844, 7.393], [9.691, 5.627, 10.884], [1.012, 2.077, 9.575], [5.594, 0.103, 7.659], [3.354, 3.681, 12.339], [7.864, 2.466, 12.19], [1.512, 9.627, 8.135], [6.485, 8.151, 10.905], [10.091, 1.973, 8.729], [9.029, 6.884, 10.111], [4.319, 4.235, 9.888], [7.318, 10.379, 5.673], [6.776, 0.935, 10.033], [4.078, 4.806, 11.362], [7.356, 9.024, 11.963], [7.854, 5.862, 6.388], [1.434, 7.113, 6.371], [6.169, 6.075, 18.419], [2.775, 8.34, 10.128], [1.994, 0.681, 6.106], [9.397, 4.352, 7.759], [2.731, 7.407, 14.39], [8.992, 8.992, 12.123], [0.509, 0.759, 12.115], [9.398, 8.125, 13.409], [5.006, 7.797, 11.441], [5.011, 2.874, 6.47], [5.503, 6.865, 6.17], [4.252, 7.87, 6.178], [7.408, 6.795, 10.595], [2.771, 8.198, 12.896], [1.063, 0.822, 10.61], [9.069, 6.907, 8.484], [4.816, 9.271, 5.462], [9.547, 8.286, 10.736], [3.013, 6.048, 11.4], [4.457, 2.621, 13.034], [2.5, 8.381, 8.526], [2.096, 2.129, 6.862], [8.59, 2.023, 6.663], [3.389, 7.692, 11.486], [5.71, 4.23, 5.889], [5.738, 3.947, 9.154], [9.721, 3.926, 15.005], [3.803, 4.615, 15.412], [6.751, 2.066, 11.159], [7.233, 6.035, 13.714], [1.685, 7.072, 7.991], [0.053, 6.23, 6.252], [9.991, 10.393, 6.379], [1.025, 9.971, 6.605], [5.47, 5.111, 12.081], [6.66, 10.376, 8.841], [6.28, 5.552, 6.677], [3.852, 8.416, 7.645], [5.303, 1.534, 5.588], [3.381, 3.003, 6.436], [5.571, 2.79, 8.015], [1.128, 8.597, 5.776], [0.494, 2.268, 12.786], [5.718, 0.02, 6.036], [2.946, 6.941, 5.685], [1.44, 2.148, 19.433], [4.295, 2.808, 16.036], [6.014, 8.589, 22.55], [8.594, 2.851, 15.389], [-0.166, 2.936, 17.521], [6.011, 3.342, 22.551], [7.387, 3.632, 17.915], [7.764, 3.016, 24.362], [7.764, 8.268, 24.363], [4.262, 4.456, 22.844], [1.556, 0.161, 13.217], [2.148, -0.215, 18.429], [9.658, 6.846, 20.342], [9.512, 8.59, 22.546], [0.77, 0.574, 24.309], [7.762, 9.705, 22.836], [7.734, 1.834, 16.908], [2.64, 5.965, 20.269], [7.835, 5.451, 17.348], [9.516, 0.616, 22.355], [4.264, 0.574, 24.309], [2.51, 3.343, 22.552], [6.654, 9.289, 18.547], [2.413, 6.117, 18.303], [4.264, 9.704, 22.837], [4.186, 9.829, 20.697], [0.761, 3.014, 24.37], [5.528, 3.363, 14.024], [7.983, -0.112, 16.318], [6.013, 5.866, 22.36], [2.512, 7.12, 23.941], [9.651, 0.324, 18.183], [2.512, 1.867, 23.936], [5.7, 3.258, 19.327], [9.513, 1.87, 23.937], [9.24, 2.283, 20.161], [9.956, 7.036, 14.934], [0.758, 8.267, 24.364], [0.763, 4.455, 22.844], [0.948, 1.27, 17.567], [2.537, 1.882, 16.408], [2.515, 0.62, 22.349], [4.48, 1.702, 19.933], [-0.144, 3.587, 19.358], [4.258, 3.014, 24.365], [9.514, 0.359, 20.213], [5.971, 0.073, 20.037], [9.516, 3.339, 22.55], [7.756, 0.577, 24.307], [0.812, -0.322, 20.765], [0.769, 5.827, 24.313], [0.762, 9.706, 22.836], [1.109, 7.342, 20.225], [2.517, 5.87, 22.357], [2.511, 8.594, 22.554], [9.512, 5.866, 22.36], [7.765, 5.826, 24.315], [6.996, 4.464, 20.487], [2.66, 0.647, 20.208], [6.011, 0.617, 22.351], [4.264, 8.264, 24.363], [6.014, 7.118, 23.941], [6.8, 1.499, 18.937], [7.782, -0.446, 20.795], [9.513, 7.122, 23.939], [7.96, 7.41, 16.66], [4.331, 4.595, 20.609], [6.011, 1.869, 23.934], [7.765, 4.456, 22.842], [4.263, 5.823, 24.319], [9.361, 5.472, 18.928], [0.404, 0.69, 15.648], [9.469, 5.271, 15.97], [2.801, 7.878, 15.939], [5.944, 1.791, 16.272], [9.604, 4.69, 13.536], [-0.108, 8.209, 16.362], [1.304, 6.556, 14.217], [1.534, 1.64, 14.539], [0.898, 4.714, 20.697], [4.541, 3.761, 17.812], [4.283, 6.79, 14.233], [9.535, 8.412, 19.06], [0.788, 3.44, 14.943], [0.946, 4.526, 12.188], [1.389, 8.193, 17.98], [6.05, 6.256, 20.351], [4.335, 7.13, 20.279], [3.597, 1.82, 14.141], [9.596, -0.021, 12.169], [6.292, 5.314, 15.995], [4.214, 6.046, 17.046], [5.583, 5.379, 14.226], [7.65, 7.212, 20.64], [7.901, 4.73, 12.017], [8.255, 9.047, 17.561]]}, "run_times": ["melt and quench of 2 cells with the learned potential PET-MAD, 64 runs (168 atoms): 2,501 to 6,194 s each on 4 vCPUs (AMD EPYC, Intel Xeon).", "r²SCAN relaxation in VASP, 128 runs (168 atoms): 1,434 to 18,487 s each on 16 vCPUs (AMD EPYC, Intel Xeon).", "HSE06 single point in VASP, 4 runs (168 atoms): 1,682 to 2,807 s each on 16 vCPUs (AMD EPYC, Intel Xeon)."]}